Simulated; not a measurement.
{"formula": "Sr2NiSbO6", "space_group": "I4/m", "property": "magnetic ordering temperature, exchange couplings and magnons", "method": {"name": "r²SCAN+U (U = 2.4 eV on Ni) fit to collinear orders' energies, with a classical Monte Carlo", "program": "The DFT code and UppASD 6.0.2", "known_error": "On oxides and fluorides with a U it was mostly too low, and came within a quarter of the measured ordering temperature for 7 of 9 in our first test but only 1 of 11 in a second, where it gave 0.1 to 2 times the measured one, and it was far too high for a ferromagnetic iodide."}, "notes": ["The couplings are from the energies of collinear orders, with the relaxed crystal held. 14 runs were made, in cells of up to 40 atoms. The k-meshes have 36 to 90 points.", "The Curie–Weiss temperature is much rougher than an ordering temperature, and can have the wrong sign where couplings compete.", "A coupling's neighbours are the number of such pairs that an atom of its first site has, on average.", "With the same couplings, quantum spins S would have mean-field and Curie–Weiss temperatures (S + 1)/S times as large as these classical ones.", "With a U the couplings and magnons may still be too strong. Classical spins order too low, which can hide that in the temperature.", "The values leave out spin–orbit coupling.", "The remaining notes are on the crystal's structure and ground state.", "In our tests on oxides, the gap in r²SCAN with a U missed measured ones by 0.5 eV on average, and was about as often too wide as too narrow.", "r²SCAN+U can choose the wrong magnetic order, or give one to a crystal that really has none."], "caution": "Some of these results are doubtful; see the notes after them.", "values": {"curie_temperature_K": 68, "mean_field_temperature_K": 84, "curie_weiss_temperature_K": 84, "model_keeps_the_order": true, "magnon_bandwidth_meV": 63, "spin_wave_stiffness_meV_Å2": 231, "exchange_stiffness_pJ_per_m": 0.76, "mean_spins_with_what_they_induce_μB": {"Ni": 1.0}, "chief_couplings": [{"pair": "Ni–Ni", "distance_Å": 5.43, "neighbours": 4, "J_meV": 1.02}, {"pair": "Ni–Ni", "distance_Å": 5.63, "neighbours": 8, "J_meV": 1.97}, {"pair": "Ni–Ni", "distance_Å": 8.24, "neighbours": 2, "J_meV": 0.95}]}, "structure": {"cell": {"a": 5.434, "c": 8.236}, "sites": [["Sr", "4d", 0, 0.5, 0.25], ["Ni", "2a", 0, 0, 0], ["Sb", "2b", 0, 0, 0.5], ["O", "4e", 0, 0, 0.2621], ["O", "8h", 0.1995, 0.2904, 0]], "relaxed_in": "r²SCAN+U (U = 2.4 eV on Ni)", "starting_structure": "a calculated one from the Alexandria database"}, "ground_state": {"method": "r²SCAN+U", "program": "dft", "energy_above_hull_meV_per_atom": 37, "magnetic_order": "ferromagnetic"}, "notes_on_the_results": {"notes": ["They are fitted to E = −Σ J e·e over pairs of unit vectors, so a positive J favours parallel spins. There are 4 couplings, out to 8.2 Å, which take in those of longer bonds. Of the couplings, 1 is too small to tell from none, and taken as none. The fit misses the energies by 0.34 meV per spin, where those energies span 16 meV per spin. So large a misfit could hide weak couplings that matter, so the results are rough.", "All of one atom's couplings add up to: Ni +21.8 meV.", "In the model this order is stable against every small turn, so no spiral, canting or other order lies lower.", "The magnons are from linear spin-wave theory without anisotropy. Their stiffness is the geometric mean of three principal values that run from 180 to 400 meV Å².", "The remaining notes are on the crystal's structure and ground state.", "The gap depends on the magnetic order: on the k-points of the final runs in r²SCAN+U, an order with opposed spins at +10.1 meV per Ni has a gap about 0.3 eV wider than the given order's."]}, "run_times": {"this_property": ["r²SCAN+U single point, 12 runs (spin-polarised): from 10 s (20 atoms, 72 k-points) to 31 s (40 atoms, 54 k-points) on 16 vCPUs (AMD EPYC), summing to 4.0 min.", "r²SCAN+U single point, 2 runs (20 atoms, 72 k-points, spin-polarised): 23 to 27 s each on 4 vCPUs (AMD EPYC).", "UppASD, classical Heisenberg Monte Carlo temperature scan with the model's ground state and spin waves (1 spin and 7 couplings per cell, supercells of some thousands of spins): 19 s on 16 vCPUs (Intel Xeon).", "Together these used 72 vCPU-minutes."]}}